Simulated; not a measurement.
{"series": "The intrinsic stacking fault on (1 1 1) in fcc Au(1−x)In(x)", "what_changes": "the composition", "about": "These values are gathered from the members' own records, and the series may have further members that aren't given here. A pair of members is compared in the methods that have both. The methods disagree on it if two put it in opposite orders, each by more than any stated margin, and it's otherwise too close to tell if one is within that margin. Signs are counted likewise. A percentage is null where the mean size is within the margin. Agreement between methods doesn't show that they're right.", "quantities": [{"quantity": "the fault's energy, in mJ/m²", "methods_and_checks": ["r²SCAN relaxed a member in the DFT code, with plane waves and PAW, and any other functional is a single point on that structure, scaled to its own volume but for HSE06 and TASK. The changes from the pure host missed their check against six measured alloys, of Cu, Ag, Ni and Ge. All fell, as measured, but five fell too far, and the median error was 91% (19 mJ/m²). In Cu that can take the energy below zero, where the measured ones stay positive. The one semiconductor was GeSi, whose measured change is within its own error. Real alloys needn't be random."], "members": [{"member": "x = 0", "r2SCAN": 30.5, "PBEsol": 33.0, "RPBE": 24.3}, {"member": "x = 0.083", "note": "Its 3 quasirandom cells span 1.3 mJ/m².", "r2SCAN": -2.4, "PBEsol": -13.8, "RPBE": -3.3}], "agreement": {"margin": 3.0, "all methods": {"on_each_member's_sign": {"agree": 1, "disagree": 0, "too_close_to_tell": 1}, "on_each_pair's_order": {"agree": 1, "disagree": 0}}, "PBEsol against r2SCAN": {"on_each_member's_sign": {"agree": 1, "disagree": 0, "too_close_to_tell": 1}, "on_each_pair's_order": {"agree": 1, "disagree": 0}, "mean_difference": -4.45, "mean_absolute_difference_as_percent_of_the_mean_size": 42.2, "mean_absolute_difference_in_changes_between_members_as_percent_of_their_mean_size": 42.2}, "RPBE against r2SCAN": {"on_each_member's_sign": {"agree": 1, "disagree": 0, "too_close_to_tell": 1}, "on_each_pair's_order": {"agree": 1, "disagree": 0}, "mean_difference": -3.55, "mean_absolute_difference_as_percent_of_the_mean_size": 21.6, "mean_absolute_difference_in_changes_between_members_as_percent_of_their_mean_size": 16.1}}}]}